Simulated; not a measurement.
{"formula": "Ti5Se4", "space_group": "I4/m", "property": "a calculation that gave no result", "of": {"calculation": "the phonons' Boltzmann equation", "settings": {"functional": "r2SCAN", "temperature": 300, "grain": 100}}, "method": {"name": "the phonons' Boltzmann equation, for the crystal as relaxed in r²SCAN", "program": "dft"}, "caution": "The crystal's structure or ground state is in some doubt; see the notes after the results.", "structure": {"cell": {"a": 9.728, "c": 3.509}, "sites": [["Ti", "2a", 0, 0, 0], ["Ti", "8h", 0.3064, 0.3759, 0], ["Se", "8h", 0.0605, 0.2703, 0]], "relaxed_in": "r²SCAN", "starting_structure": "a calculated one from the Materials Project"}, "ground_state": {"method": "r²SCAN", "program": "dft", "energy_above_hull_meV_per_atom": 0, "magnetic_order": "antiferromagnetic", "kind_of_order_is_decided_in_this_method": false}, "notes_on_the_results": {"notes": ["The conductivity isn't settled, since in 2 of the first 2 pairs of displaced supercells the electrons settled with other magnetic moments than the crystal's at rest. The supercells have other k-points and another smearing than the ground state, which can change a metal's moments too.", "The remaining notes are on the crystal's structure and ground state.", "The magnetic order is undecided, since the lowest states are too close to rank with confidence. Only some starts reach its moments, and DFT often gives such a metal moments that the real one lacks, so this one's may not be real.", "In its magnetic order, a distortion strains the crystal by up to 1.3% and shifts atoms by up to 0.05 Å, which is averaged out in the structure that is given."]}, "run_times": {"this_calculation": ["Drawing of randomly displaced supercells: 2 s on 4 vCPUs (AMD EPYC).", "r²SCAN single point, 4 runs (spin-polarised): from 5.5 min (54 atoms, 24 k-points) to 21 min (90 atoms, 12 k-points) on 16 vCPUs (AMD EPYC), summing to 52 min.", "Together these used 14 vCPU-hours."]}}